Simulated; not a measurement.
{"series": "On bare bixbyite Sc₂O₃(111), one Sc atom takes one Me₂amd after another", "what_changes": "their number", "about": "These values are gathered from the members' own records, and the series may have further members that aren't given here. A pair of members is compared in the methods that have both. The methods disagree on it if two put it in opposite orders, each by more than any stated margin, and it's otherwise too close to tell if one is within that margin. Signs are counted likewise. A percentage is null where the mean size is within the margin. Agreement between methods doesn't show that they're right.", "quantities": [{"quantity": "the energy to take up the last ligand from its acid, in eV", "methods_and_checks": ["A model of a step in thermal atomic layer etching. Materials and reagents are varied systematically, so this pair needn't be a known or workable etch. Each value is the energy of its equation's right side less the left, so a large positive one is a very unfavourable step. What isn't in square brackets is a gas. Each gas is the one written molecule, though some would condense or form dimers, as those of Al and Ga do strongly. Plane-wave PAW DFT, with no zero-point terms. Learned potentials proposed the structures, r²SCAN+rVV10 converged them, and any other method is a single point on those. RPBE has no dispersion term, so can put a state that dispersion binds, as it does a large adsorbed molecule, far too high. This sort missed our check against whether acetylacetone etches oxide powders continuously, a little or not at all, which tests only an order. Over 9 cases, the energy of an atom's whole removal from one flat face in r²SCAN+rVV10 put 7 of 20 like pairs (35%) in the measured order, where the mark was 75% and chance gives 50%. So these energies alone don't tell which oxides an acid etches. No other acid was tested. Split afterwards, 4 of 6 pairs of one valence were right, but only 3 of the other 14. The likely reason is that these energies lack the entropy of the gas that is used up, and so favour a metal that takes more ligands. With two or more ligands on the atom, one search alone can miss a far lower form. "], "members": [{"member": "1", "note": "[surface] + H(Me₂amd) → [Sc with 1 Me₂amd, 1 H]. Me₂amd is N,N'-dimethylacetamidinate. By a learned potential, the surface with 1 Me₂amd on its Sc atom and 1 H on its O atoms is metastable by about 0.3 eV.", "r²SCAN+rVV10": -1.77, "HSE06-D3(BJ)": -1.88, "rev-vdW-DF2": -1.48, "RPBE": -0.26, "ωB97M-V": -1.89}, {"member": "2", "note": "[Sc with 1 Me₂amd, 1 H] + H(Me₂amd) → [Sc with 2 Me₂amd, 2 H]. Me₂amd is N,N'-dimethylacetamidinate. By a learned potential, the surface with 2 Me₂amd on its Sc atom and 2 H on its O atoms is metastable by about 1.9 eV.", "r²SCAN+rVV10": -0.65, "HSE06-D3(BJ)": -0.69, "rev-vdW-DF2": -0.38, "RPBE": 1.04, "ωB97M-V": -0.69}, {"member": "3", "note": "[Sc with 2 Me₂amd, 2 H] + H(Me₂amd) → [Sc with 3 Me₂amd, 3 H]. With 3 Me₂amd, the Sc atom has moved 2.4 Å from its site, and is already partly removed. Me₂amd is N,N'-dimethylacetamidinate. By a learned potential, the surface with 2 Me₂amd on its Sc atom and 2 H on its O atoms is metastable by about 1.9 eV.", "r²SCAN+rVV10": -0.64, "HSE06-D3(BJ)": -0.71, "rev-vdW-DF2": -0.47, "RPBE": 0.78, "ωB97M-V": -0.71}], "agreement": {"margin": 0.03, "all methods but RPBE": {"on_each_member's_sign": {"agree": 3, "disagree": 0}, "on_each_pair's_order": {"agree": 2, "disagree": 0, "too_close_to_tell": 1}}, "all methods": {"on_each_member's_sign": {"agree": 1, "disagree": 2}, "on_each_pair's_order": {"agree": 2, "disagree": 0, "too_close_to_tell": 1}}, "HSE06-D3(BJ) against r²SCAN+rVV10": {"on_each_member's_sign": {"agree": 3, "disagree": 0}, "on_each_pair's_order": {"agree": 2, "disagree": 0, "too_close_to_tell": 1}, "mean_difference": -0.0733, "mean_absolute_difference_as_percent_of_the_mean_size": 7.2, "mean_absolute_difference_in_changes_between_members_as_percent_of_their_mean_size": 6.2}, "rev-vdW-DF2 against r²SCAN+rVV10": {"on_each_member's_sign": {"agree": 3, "disagree": 0}, "on_each_pair's_order": {"agree": 2, "disagree": 0, "too_close_to_tell": 1}, "mean_difference": 0.243, "mean_absolute_difference_as_percent_of_the_mean_size": 23.9, "mean_absolute_difference_in_changes_between_members_as_percent_of_their_mean_size": 10.6}, "ωB97M-V against r²SCAN+rVV10": {"on_each_member's_sign": {"agree": 3, "disagree": 0}, "on_each_pair's_order": {"agree": 2, "disagree": 0, "too_close_to_tell": 1}, "mean_difference": -0.0767, "mean_absolute_difference_as_percent_of_the_mean_size": 7.5, "mean_absolute_difference_in_changes_between_members_as_percent_of_their_mean_size": 7.1}, "RPBE against r²SCAN+rVV10": {"on_each_member's_sign": {"agree": 1, "disagree": 2}, "on_each_pair's_order": {"agree": 2, "disagree": 0, "too_close_to_tell": 1}, "mean_difference": 1.54, "mean_absolute_difference_as_percent_of_the_mean_size": 151.0, "mean_absolute_difference_in_changes_between_members_as_percent_of_their_mean_size": 23.9}}}]}